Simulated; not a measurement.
{"formula": "Dy2NiSn6", "space_group": "Cmmm", "property": "optical response and colour of a metal", "method": {"name": "r²SCAN", "program": "our DFT code", "known_error": "In our tests on 21 metals, its reflectance near 633 nm missed the measured one by 4 percentage points in the median, but by 19 to 28 in copper, TiN and AuAl₂, and in an earlier test by 38 in VN."}, "notes": ["The spectrum is that of independent particles, without local fields or spin–orbit coupling. The free electrons' damping isn't calculated, but taken as 0.1 eV. The transitions between bands are smeared by 0.1 eV, and their lifetimes, which would smooth peaks and dips, are left out.", "A reflectance is a flat surface's at normal incidence, and the colour is that of its mirror reflection in daylight. They and ε are means over polarisations. The film is free-standing and has that mean ε, and the sunlight is AM1.5G. The sphere is far smaller than the wavelength, and a value for a range is a mean over photon energy. The dip is the lowest clear local minimum from 390 to 750 nm, and its place is only rough.", "The 4f electrons of Dy are held in the core, so every transition from or to them is missing.", "The lowest plasmon is taken as the first energy at which ε₁ rises through zero with an ε₂ under 2, or under 5 if that zero is sharp. The strongest peak of energy loss can lie far higher. Over 8 eV ε₁ often grazes zero, so the plasmon can be many eV wide, and another zero could have counted. Its energy hasn't been tested against measurement.", "The remaining notes are on the crystal's structure and ground state.", "Dy is calculated as trivalent, with its 4f electrons held in the core, so their moment and levels are left out. Its PAW file is pslibrary's, regenerated with an added f projector that was set by agreement with VASP.", "The ground state's values with spin–orbit coupling are our DFT code's without it, plus the changes that VASP finds in r²SCAN, since our DFT code can't add it with our PAW files that hold 4f electrons in the core."], "values": {"unscreened_plasma_energy_of_free_electrons_eV": 4.5, "least_unscreened_plasma_energy_over_polarisations_eV": 2.55, "polarisation_of_plasmon_and_onset": "along a", "lowest_plasmon_eV": 14.21, "interband_onset_eV": null, "reflectance_percent": {"450 nm": 53, "550 nm": 57, "633 nm": 61, "650 nm": 61}, "permittivity_at_633_nm": {"ε1": -4.2, "ε2": 24}, "dip_in_reflectance": {"wavelength_nm": 470, "reflectance_percent": 53}, "interband_ε2": {"0.5 eV": 52, "0.75 eV": 48, "1 eV": 33, "1.25 eV": 29, "1.5 eV": 31, "2 eV": 23, "3 eV": 18, "5 eV": 7.8}, "plasmonic_quality_−ε1/ε2_at_633_nm": 0.17, "colour_CIELAB": {"L*": 80, "a*": 2, "b*": 3, "C*": 4}, "sunlight_absorbed_by_an_opaque_piece_percent": 39, "daylight_through_a_10_nm_film_percent": 21, "width_of_hyperbolic_range_eV": 0.0, "absorption_of_a_small_sphere_in_water_um2_per_um3": {"400 to 700 nm": 13, "700 to 1350 nm": 4.3}, "mean_interband_ε2_from_800_to_2500_nm": 38}, "structure": {"cell": {"a": 4.325, "b": 22.806, "c": 4.384}, "sites": [["Dy", "4i", 0, 0.1755, 0], ["Ni", "2c", 0.5, 0, 0.5], ["Sn", "4i", 0, 0.4318, 0], ["Sn", "4j", 0, 0.0688, 0.5], ["Sn", "4j", 0, 0.2934, 0.5]], "relaxed_in": "r²SCAN", "starting_structure": "a calculated one from the Materials Project"}, "ground_state": {"method": "r²SCAN", "program": "our DFT code", "energy_above_hull_meV_per_atom": 0, "magnetic_order_without_4f_moments": "none"}, "notes_on_the_results": {"notes": ["The free electrons' plasma energy is 4.50 eV (5.5 along a, 2.6 along b and 4.9 along c). The plasmon is given for light polarised along a, where the crystal conducts best. That polarisation's ε₁ first rises through zero at 2.57 eV, but with an ε₂ of 17 that is too damped to count as a plasmon. The lowest zero that is sharp, or has little loss, is the plasmon at 14.21 eV.", "For light polarised along a, the ε₂ of the transitions between bands is already over 1 at 0.3 eV, the lowest energy that is looked at, so no onset is given. A clear window, in which it stays under 1 just above the plasmon, is looked for only where the plasmon lies under 5 eV.", "At 633 nm, by axis, ε is −7.8 + 23i along a, 2.3 + 28i along b and −7.0 + 21i along c. Depending on the polarisation, it reflects 63% along a, 58% along b and 62% along c, a contrast of 5 points.", "The absorption of a small sphere of it in water has no strong, clear peak between 0.5 and 5 eV, but rises to 66 μm² per μm³ by 5 eV. The sphere's plasmon needs ε₁ near −3.5 and a small ε₂.", "From 0.3 eV, the lowest energy that is looked at, to 2.27 eV, ε₁ is negative for one polarisation and positive for another, and that is the widest of several such stretches. But to count as hyperbolic it has to be larger in size than ε₂ in both, and no such range is 0.05 eV wide. Within that stretch it comes nearest at 0.72 eV, where ε is −41 + 50i along a, 16 + 50i along b and −28 + 64i along c."]}, "run_times": {"this_property": ["Our DFT code, r²SCAN single point with independent-particle optics (9 atoms, 280 k-points, 76 empty bands): 29 min on 4 vCPUs (AMD EPYC)."]}}